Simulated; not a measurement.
{"formula": "WRh2Pt", "space_group": "Amm2", "property": "optical response and colour of a metal", "method": {"name": "r²SCAN", "program": "dft", "known_error": "In our tests on 21 metals, its reflectance near 633 nm missed the measured one by 4 percentage points in the median, but by 19 to 28 in copper, TiN and AuAl₂, and in an earlier test by 38 in VN."}, "notes": ["The spectrum is that of independent particles, without local fields or spin–orbit coupling. The free electrons' damping isn't calculated, but taken as 0.1 eV. The transitions between bands are smeared by 0.1 eV, and their lifetimes, which would smooth peaks and dips, are left out.", "A reflectance is a flat surface's at normal incidence, and the colour is that of its mirror reflection in daylight. They and ε are means over polarisations. The film is free-standing and has that mean ε, and the sunlight is AM1.5G. The sphere is far smaller than the wavelength, and a value for a range is a mean over photon energy.", "The lowest plasmon is taken as the first energy at which ε₁ rises through zero with an ε₂ under 2, or under 5 if that zero is sharp."], "structure": {"cell": {"a": 4.397, "b": 5.491, "c": 9.573}, "sites": [["W", "2a", 0, 0, 0], ["W", "2b", 0.5, 0, 0.3399], ["Rh", "2a", 0, 0, 0.5013], ["Rh", "2b", 0.5, 0, 0.8389], ["Rh", "4d", 0, 0.2492, 0.2574], ["Pt", "4e", 0.5, 0.2475, 0.0892]], "relaxed_in": "r²SCAN", "starting_structure": "a calculated one from the Open Quantum Materials Database"}, "values": {"unscreened_plasma_energy_of_free_electrons_eV": 3.08, "least_unscreened_plasma_energy_over_polarisations_eV": 2.52, "polarisation_of_plasmon_and_onset": "along b", "lowest_plasmon_eV": null, "interband_onset_eV": null, "reflectance_percent": {"450 nm": 66, "550 nm": 61, "633 nm": 62, "650 nm": 62}, "permittivity_at_633_nm": {"ε1": 14, "ε2": 42}, "interband_ε2": {"0.5 eV": 84, "0.75 eV": 49, "1 eV": 41, "1.25 eV": 38, "1.5 eV": 40, "2 eV": 42, "3 eV": 38, "5 eV": 10}, "colour_CIELAB": {"L*": 83, "a*": 1, "b*": -3, "C*": 3}, "sunlight_absorbed_by_an_opaque_piece_percent": 37, "daylight_through_a_10_nm_film_percent": 9, "width_of_hyperbolic_range_eV": 0.0, "absorption_of_a_small_sphere_in_water_um2_per_um3": {"400 to 700 nm": 5.8, "700 to 1350 nm": 2.7}, "mean_interband_ε2_from_800_to_2500_nm": 47}, "ground_state": {"method": "r²SCAN", "program": "dft", "energy_above_hull_meV_per_atom": 24, "magnetic_order": "none"}, "notes_on_the_results": {"notes": ["The free electrons' plasma energy is 3.08 eV (2.5 along a, 3.4 along b and 3.3 along c). The plasmon is given for light polarised along b, where the crystal conducts best. That polarisation's ε₁ first rises through zero at 0.73 eV, but with an ε₂ of 56 that is too damped to count as a plasmon. That polarisation has no plasmon up to 24 eV.", "For light polarised along b, the ε₂ of the transitions between bands is already over 1 at 0.3 eV, the lowest energy that is looked at, so no onset is given.", "The absorption of a small sphere of it in water has no strong, clear peak between 0.5 and 5 eV, but rises to 42 μm² per μm³ by 5 eV. The sphere's plasmon needs ε₁ near −3.5 and a small ε₂.", "From 2.57 eV to 2.82 eV, ε₁ is negative for one polarisation and positive for another. But to count as hyperbolic it has to be larger in size than ε₂ in both, and no such range is 0.05 eV wide. Within that stretch it comes nearest at 2.71 eV, where ε is −6.5 + 46i along a, 3.6 + 42i along b and 5.7 + 42i along c."]}, "run_times": {"this_property": ["r²SCAN single point with independent-particle optics (8 atoms, 504 k-points, 252-point k-mesh for the optics, 143 bands, k·p interpolation between the k-points): 2.1 min on 4 vCPUs (AMD EPYC)."]}}